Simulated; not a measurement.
{"formula": "MoSeS", "space_group": "R3m", "property": "point defect", "of": {"defect": "Nb on Mo's site"}, "method": {"name": "HSE06 supercell at one k-point, with the atoms held where r²SCAN+rVV10 left them after a search in PBEsol, and corrected for its size", "program": "VASP 6.6.1, with our DFT code for the band gap and the permittivities, and pydefect 0.10.1 for the correction", "known_error": "Only two deep acceptors' levels were checked, which were 0.06 and 0.13 eV deeper than measured."}, "notes": ["Charges from +1 to −1 were calculated, in a supercell of 48 atoms whose images lie 9.8 Å apart. There, at one mean-value k-point, away from Γ, VASP relaxed eight defect structures with PBEsol, and then, with r²SCAN+rVV10, the best at each charge that the defect held. A relaxation stops, often at its first step in the second functional, once it is predicted to gain under 4 meV more in the first or 8 meV in the second, and that gain is counted. One that runs out of steps may have up to 50 meV left. The size correction (after Kumagai and Oba) uses a static permittivity of 6.6 to 16.0 by axis.", "Where Nb has a partly filled d or f shell, its levels are less sure, since its structures and spins are r²SCAN's, and a hybrid too can misplace such a shell.", "Only the nearest neighbours are listed, so longer bonds may be left out.", "A shallow level's depth isn't the hybrid's own, since the model takes its mass and permittivity from the study in r²SCAN."], "caution": "The crystal's structure or ground state is in some doubt; see the notes after the results.", "values": {"host_band_gap_eV": 1.38, "stable_charges": [0, -1], "transition_levels": [{"charges": "0/-1", "above_valence_band_eV": 0.08, "below_conduction_band_eV": 1.3, "kind": "shallow acceptor"}]}, "structure": {"cell": {"a": 3.241, "c": 19.07}, "sites": [["Mo", "3a", 0, 0, 0], ["Se", "3a", 0, 0, 0.2447], ["S", "3a", 0, 0, 0.4131]], "relaxed_in": "r²SCAN+rVV10", "starting_structure": "a calculated one from the Open Quantum Materials Database"}, "ground_state": {"method": "r²SCAN+rVV10", "program": "our DFT code", "energy_above_hull_meV_per_atom": 7, "magnetic_order": "none"}, "notes_on_the_results": {"notes": ["VASP then ran HSE06 on two of the defect's structures and on the perfect cell, with the atoms held. Those are the states that were stable in r²SCAN or might become so, and the hybrid hasn't tested any other charge. The valence-band top is the perfect cell's highest level, moved by r²SCAN's step from its k-point to the true top, and the gap of 1.4 eV is HSE06's by our DFT code.", "As the Fermi level rises through the gap, the defect's charge goes from 0 to −1. (0/−1) is shallow: no deeper state of its hole was found, and a hydrogen-like model with a calculated band mass of 0.82 free-electron masses binds it by roughly 0.079 eV. No positive state was found to be stable in the gap.", "Counting from the valence-band top, the study from r²SCAN+rVV10's energies, in the same gap, has (0/−1) shallow, about 0.079 eV from the valence-band top by a hydrogen-like model.", "At a charge of −1, it has 3 S at 2.47 Å and 3 Se at 2.57 Å, where Mo had 3 S at 2.41 Å and 3 Se at 2.52 Å.", "The remaining notes are on the crystal's structure and ground state.", "At its size, the gap in r²SCAN+rVV10 is typically 20 to 40% too narrow, by our tests, and can be under half the real one."]}, "run_times": {"this_property": ["Our DFT code, r²SCAN single point, 2 runs (3 atoms): 3 s (196 k-points) and 4 s (722 k-points) on 4 vCPUs (AMD EPYC).", "Our DFT code, r²SCAN single point with band energies, 3 runs (3 atoms): from 4 s (196 k-points, bands at 37 k-points) to 6 s (432 k-points, bands at 4 k-points) on 4 vCPUs (AMD EPYC), summing to 16 s.", "Our DFT code, HSE06 single point with band energies (3 atoms, 432 k-points, bands at 3 k-points): 39 s on 16 vCPUs (AMD EPYC).", "Our DFT code, r²SCAN DFPT Γ-point phonons, permittivity and Born charges with their ground state (3 atoms, 338 k-points, further k-points of its own for the field's response): 28 s on 4 vCPUs (AMD EPYC).", "pydefect, finite-size charge corrections, 9 runs: 2 to 4 s each on 4 vCPUs, summing to 22 s.", "Its runs, timed or not, include those on the perfect crystal, and the semilocal search for the defect's structures."]}}